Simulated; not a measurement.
{"formula": "HfS2", "space_group": "P-3m1", "property": "a dopant's or impurity's charge states, levels and formation energy", "of": {"defect": "N on S's site"}, "series": ["Guests on S's site in HfS2 (P-3m1)", "N on S's site in different crystals"], "results": {"r²SCAN+rVV10": {"method": {"name": "r²SCAN+rVV10 supercell at one k-point, searched from several starting structures in PBEsol, corrected for its size, and set against HSE06's band edges", "program": "VASP 6.6.1 for the supercells and the alignment of the band edges, and our DFT code for the host's permittivities, gap in HSE06 and competing phases, with our own scripts for the search, the relaxations and the size correction", "known_error": "As it's run here, 23 levels of single acceptors were 0.20 eV from measured ones on average, or 48% of their mean depth, and mostly too deep. It gave no value for 1 more, which may be the harder ones. The tests of the method as it's run here weren't blind: the calculation, and our rules for which values count, were refined after results on those cases had been seen, though nothing was fitted to them. With earlier builds and no larger supercell, a blind test missed our pass mark on 15 acceptors, whose depths were 0.20 eV from measured ones on average (75% of the mean depth), and mostly too large. Localised holes have come out as much as 0.8 eV too deep, which for Zn in Ga₂O₃ was 108% of the measured depth. Formation energies were checked only for 8 interstitial 3d metals in Si, and were 0.43 eV (16%) from measured ones on average, and mostly too low.", "formation_energies": "They are VASP's, all raised by 0.16 eV, which is our DFT code's difference from it on single points at a charge of −1, each with its own elements. That is because VASP's PAW files here are lighter."}, "values": {"host_band_gap_in_HSE06_eV": 1.85, "stable_charges": [0, -1], "further_charges_may_be_stable": true, "transition_levels": [{"charges": "0/-1", "above_valence_band_eV": null, "below_conduction_band_eV": null}], "formation_energy_with_fermi_level_at_valence_band_top_eV": {"0": null, "-1": 2.16}, "formation_energy_with_fermi_level_in_mid_gap_eV": 1.23, "growth_for_these_energies": {"favours_the_defect": "most", "chemical_potentials_from_elements_at_0_K_eV": {"N": -1.03, "S": -0.88}, "in_equilibrium_with": ["N₂ gas at 1000 K and 1 bar", "solid Hf₂N₂S (structure by analogy)"]}, "unpaired_electrons": {"0": 1, "-1": 0}}, "bader_charges": {"method": "Bader's partition of r²SCAN+rVV10's density in our DFT code, on VASP's structures and spins, in units of e. They are usually much smaller than formal charges.", "by_the_cell's_charge": {"−1": {"guest": -1.63, "atom_that_it_replaces": -1.12, "nearest_neighbours": [{"element": "Hf", "count": 3, "mean_charge": 2.28, "in_the_perfect_crystal": 2.25}]}}}, "second_code": {"method": "Our DFT code repeated the stable states in r²SCAN+rVV10 as single points on VASP's structures and spins, with its own PAW files and its own energies of the elements. It then searched each for a lower electronic state, with the spin free and the atoms held. The structures, the band edges, any change in a larger supercell and any hydrogen-like estimate are taken from the first calculation, so those aren't checked. For a localised carrier only the closed shell at its structure was repeated, since its energy is taken from that.", "formation_energy_from_the_elements_in_mid_gap": {"dft_eV": 1.08, "difference_as_percent": 17.7}, "search_by_charge": {"−1": "It found no state more than 0.05 eV lower."}}}, "HSE06": {"method": {"name": "HSE06 supercell at one k-point, with the atoms relaxed from where r²SCAN+rVV10 left them after a search in PBEsol, and corrected for its size", "program": "Our DFT code, after the semilocal runs in VASP 6.6.1, with our own scripts for the search, the relaxations and the size correction", "known_error": "As it's run here, 22 levels of single acceptors were 0.12 eV from measured ones on average, or 29% of their mean depth. It gave no value for 2 more, which may be the harder ones. The tests of the method as it's run here weren't blind: the calculation, and our rules for which values count, were refined after results on those cases had been seen, though nothing was fitted to them. It usually binds a localised hole less deeply than the study in r²SCAN does."}, "values": {"host_band_gap_eV": 1.86, "stable_charges": [0, -1], "further_charges_may_be_stable": true, "transition_levels": [{"charges": "0/-1", "rests_on": "a hydrogen-like model with r²SCAN's band mass", "above_valence_band_eV": 0.03, "below_conduction_band_eV": 1.83, "kind": "shallow acceptor"}]}}, "DD-RSH-CAM": {"method": {"name": "DD-RSH-CAM supercell at one k-point, with the atoms relaxed from where r²SCAN+rVV10 left them after a search in PBEsol, and corrected for its size", "program": "Our DFT code, after the semilocal runs in VASP 6.6.1, with our own scripts for the search, the relaxations and the size correction", "known_error": "As it's run here, 20 levels of single acceptors were 0.53 eV from measured ones on average, or 122% of their mean depth, and mostly too deep. We count that as a miss. It gave no value for 4 more, which may be the harder ones. The tests of the method as it's run here weren't blind: the calculation, and our rules for which values count, were refined after results on those cases had been seen, though nothing was fitted to them. Localised holes have come out over 1 eV too deep, which for Li in MgO is over 150% of the measured depth."}, "values": {"host_band_gap_eV": 2.07, "stable_charges": [1, -1], "further_charges_may_be_stable": true, "transition_levels": [{"charges": "+1/-1", "above_valence_band_eV": 0.09, "below_conduction_band_eV": 1.98}]}}}, "formation_energy_from_the_elements_in_mid_gap": {"about": "The guest comes from its element at 0 K, and any atom that it replaces returns to its own, so no compound limits their chemical potentials. The Fermi level is in the middle of HSE06's gap, and each method has its own lowest charge there. The elements have r²SCAN's structures and magnetic orders in each method, but for weak moments and moves worth under 0.05 eV, and any change that r²SCAN found in a larger supercell is added in each. Unless it's noted otherwise, the r²SCAN and rev-vdW-DF2 values are VASP's, shifted by our DFT code's difference from it on single points in r²SCAN. The HSE06 value comes from the same code and supercells as its levels, with no dispersion forces. The rev-vdW-DF2 value comes from single points in VASP on r²SCAN's structures and spins, at each charge within 0.5 eV of the lowest in r²SCAN. HSE06's and rev-vdW-DF2's formation energies haven't been checked against measurements.", "r²SCAN+rVV10": {"program": "VASP, shifted towards our DFT code", "charge": -1, "energy_eV": 1.08}, "HSE06": {"program": "our DFT code", "charge": -1, "energy_eV": 1.25, "by_charge_with_fermi_level_at_valence_band_top_eV": {"−1": 2.18}}, "rev-vdW-DF2": {"program": "VASP, shifted towards our DFT code", "charge": -1, "energy_eV": 1.03}, "agreement": {"on_the_sign": "they agree", "spread_eV": 0.22, "spread_as_percent_of_the_mean_size": 20}}, "explaining_quantities": {"about": "These are for the first supercell, and the charges that came out stable, except those whose energy is only an estimate. Each functional relaxes from the last one's structure, and stops once it's predicted to gain under 8 meV more (16 in r²SCAN, after its first step), so distances may be a few hundredths of an Å off its own minimum, or still the last one's. One k-point can split bonds that should be equal, by as much as 6% for a soft centre in a narrow gap, and so a splitting of that size doesn't show a real distortion. A guest's move off its site may be false too. Orbitals are Kohn–Sham ones at the supercell's one k-point, which misses the band edges, and count from that functional's own valence-band top with no correction for the cell's charge, so they aren't transition levels. The nearest atoms needn't all be bonded.", "host_band_edges_on_r²SCAN+rVV10's_structure_with_the_mean_potentials_aligned": {"r²SCAN+rVV10": {"valence_band_top_eV": 0.0, "conduction_band_bottom_eV": 1.35}, "HSE06": {"valence_band_top_eV": -0.3, "conduction_band_bottom_eV": 1.56}}, "host_static_permittivity_in_r²SCAN_principal_values": [5.4, 35.5, 35.5], "r²SCAN+rVV10": {"moments_and_shares": "within VASP's atomic spheres", "nearest_atoms_of_the_replaced_atom_Å": {"Hf": [2.54, 2.54, 2.54]}, "by_charge": {"0": {"is_settled": false, "nearest_atoms_Å": {"Hf": [2.02, 2.03, 2.04]}, "guest_off_its_site_Å": 0.67, "largest_move_of_a_host_atom_Å": 0.26, "percent_of_the_trapped_carrier_on_the_guest": 1}, "-1": {"no_atom_moved_in_this_functional": true, "nearest_atoms_Å": {"Hf": [2.04, 2.04, 2.05]}, "guest_off_its_site_Å": 0.66, "largest_move_of_a_host_atom_Å": 0.19, "the_cell's_moment_μB": 0, "highest_filled_orbital": {"eV": -0.07, "percent_on_the_guest": 0}, "lowest_empty_orbital": {"eV": 1.47, "percent_on_the_guest": 0}}}}, "HSE06": {"moments_and_shares": "Hirshfeld's and Voronoi's, in our DFT code", "nearest_atoms_of_the_replaced_atom_Å": {"Hf": [2.54, 2.54, 2.54]}, "by_charge": {"-1": {"nearest_atoms_Å": {"Hf": [2.04, 2.04, 2.04]}, "guest_off_its_site_Å": 0.67, "largest_move_of_a_host_atom_Å": 0.19, "the_cell's_moment_μB": 0, "highest_filled_orbital": {"eV": -0.08, "percent_on_the_guest": 0}, "lowest_empty_orbital": {"eV": 2.0, "percent_on_the_guest": 0}}}}, "DD-RSH-CAM": {"moments_and_shares": "Hirshfeld's and Voronoi's, in our DFT code", "nearest_atoms_of_the_replaced_atom_Å": {"Hf": [2.54, 2.54, 2.54]}, "by_charge": {"+1": {"nearest_atoms_Å": {"S": [1.85], "Hf": [2.09, 2.09]}, "guest_off_its_site_Å": 1.39, "largest_move_of_a_host_atom_Å": 0.43, "the_cell's_moment_μB": 0, "highest_filled_orbital": {"eV": -0.3, "percent_on_the_guest": 1}, "lowest_empty_orbital": {"eV": 1.99, "percent_on_the_guest": 4}}, "-1": {"no_atom_moved_in_this_functional": true, "nearest_atoms_Å": {"Hf": [2.04, 2.04, 2.05]}, "guest_off_its_site_Å": 0.66, "largest_move_of_a_host_atom_Å": 0.19, "the_cell's_moment_μB": 0, "highest_filled_orbital": {"eV": -0.08, "percent_on_the_guest": 0}, "lowest_empty_orbital": {"eV": 2.21, "percent_on_the_guest": 0}}}}}, "structure": {"host": {"relaxed_in": "r²SCAN+rVV10", "relaxed_by": "our DFT code", "cell": {"a": 3.63, "c": 5.88}, "sites": [["Hf", "1a", 0, 0, 0], ["S", "2d", "1/3", "2/3", 0.2446]], "starting_structure": "a calculated one from the Materials Project"}, "defect_in_r²SCAN+rVV10": {"supercell_vectors_Å": [[10.891, 0.0, 0.0], [5.446, 9.432, 0.0], [0.0, 0.0, 11.76]], "the_16_nearest_atoms_from_the_guest_by_charge_Å": {"0, not settled": [["Hf", -1.61, 0.97, -0.75], ["Hf", 1.64, 0.97, -0.71], ["Hf", -0.02, -1.91, -0.72], ["S", 1.84, -1.07, -2.25], ["S", -1.87, -1.06, -2.25], ["S", -0.01, 2.18, -2.24], ["S", 3.56, -0.01, 0.68], ["S", 1.77, -3.1, 0.68], ["S", -1.85, -3.09, 0.66], ["S", 1.78, 3.13, 0.68], ["S", -1.84, 3.11, 0.65], ["S", -3.64, 0.09, 0.57], ["S", 1.78, -1.03, 3.69], ["Hf", 3.59, -2.1, -0.78], ["S", -1.85, -1.03, 3.69], ["S", -0.04, 2.11, 3.69]], "-1": [["Hf", -1.65, 0.96, -0.71], ["Hf", 0.01, -1.91, -0.71], ["Hf", 1.67, 0.96, -0.7], ["S", -1.87, -1.08, -2.23], ["S", 0.01, 2.15, -2.23], ["S", 1.87, -1.07, -2.23], ["S", -1.81, 3.12, 0.66], ["S", -3.61, 0.01, 0.67], ["S", -1.79, -3.13, 0.67], ["S", 1.8, -3.13, 0.66], ["S", 1.81, 3.12, 0.67], ["S", 3.61, 0.01, 0.67], ["Hf", -3.61, -2.09, -0.72], ["S", -1.81, -1.05, 3.68], ["S", 0.0, 2.09, 3.69], ["S", 1.82, -1.05, 3.68]]}}}, "notes": {"on all the methods": ["Charges from +1 to −1 were calculated, in a supercell of 54 atoms whose images lie 10.9 Å apart. There, at one mean-value k-point, away from Γ, VASP relaxed 29 defect structures with PBEsol, and then, with r²SCAN+rVV10, the best at each charge that the defect held. A relaxation stops, often at its first step in the second functional, once it is predicted to gain under 4 meV more in the first or 8 meV in the second (16 after its first step), and that gain is counted. One that runs out of steps may have up to 50 meV left. The size correction (after Kumagai and Oba) uses a static permittivity of 5 to 36 by axis. Of the structures in PBEsol, 16 began from random distortions, at charges of +1 and −1, and eleven of these came to no usable end. Where PBEsol left other forms near the best there, the lowest few were relaxed in r²SCAN+rVV10 too. Last, one in PBEsol began from the best structure of a nearby charge. That stage found no clearly lower state that is counted.", "Only the nearest neighbours are listed, so longer bonds may be left out.", "Every value leaves out spin–orbit coupling, which in r²SCAN+rVV10 hardly changes the host's gap.", "The host was relaxed with its symmetry kept. On a coarser k-mesh that both codes took, VASP's gap with the supercell's PAW files differs from our DFT code's in HSE06 by −0.019 eV (−1.0%), and in DD-RSH-CAM by −0.070 eV (−3.4%). The conduction-band bottom is set by our DFT code's gap, so depths below it from VASP's cells would change by as much against VASP's own.", "DD-RSH-CAM's share of exact exchange comes from the electronic permittivity in r²SCAN, and wasn't made self-consistent. Fitted to the screening in the random-phase approximation on r²SCAN's bands, its inverse range is 1.31 Å⁻¹.", "The search can still miss a lower structure. In 91 settled defects of a random sample, twelve further random starting structures at each charge that they held lowered the least energy at some Fermi level by over 0.1 eV in 11, in r²SCAN's first supercell. The median of those falls was 0.4 eV (17% of the gap), and the largest 1.9 eV. Counting unstable charges too, 27 of 424 states fell by over 0.1 eV. This record's values include no such further random structures.", "These energies are the first supercell's alone, at one k-point. ", "To scale any error here, 0.1 eV is 5.4% of this crystal's gap in HSE06. The tests and other runs of ours that the methods' notes cite mostly used earlier builds of the programs."], "on r²SCAN+rVV10": ["Aligned by the mean electrostatic potential, HSE06's valence-band top lies 0.30 eV below r²SCAN+rVV10's, and its conduction-band bottom 0.20 eV above r²SCAN+rVV10's, whose gap is 1.35 eV with the supercell's settings. Unless it is said below, a deep level stays put while those edges move, so its depth changes by that edge's shift.", "With r²SCAN+rVV10, VASP also ran the states that are stable or nearly so in a larger supercell, of 108 atoms whose images lie 13.9 Å apart, but at a charge of 0, a carrier that was held in the first cell didn't stay localised there by our test, which can be too strict. So they all keep the first cell's energies, of which that state's is less sure than usual. In the larger cell the trapped hole spread out. So it isn't settled that the hole traps itself, and its trapped structure may come from the first cell's small size.", "It isn't known whether the defect can turn positive.", "At a charge of −1, it has 3 Hf at 2.04 Å, where S had 3 Hf at 2.54 Å, and lies 0.7 Å off the site. At a charge of 0 the defect has the localised hole. It is shared by two S, which close from 3.52 to 3.28 Å and hold 28% and 18% of its orbital.", "At a charge of +1 it or the atoms near it can rearrange, but the best such structure that was found misses being stable by 0.36 eV where it comes nearest: it has 1 S at 1.85 Å and 3 Hf at 2.09 to 2.46 Å, where S had 3 Hf at 2.54 Å, and lies 1.4 Å off the site.", "These further numbers aren't settled. The distortion that traps the hole costs 0.53 eV, so that its light would peak at 1.29 eV.", "At a charge of 0 the hole was trapped only in the first supercell, so it may be shallow, and that charge's energy and levels aren't settled.", "These numbers aren't settled, and are only for information. With the Fermi level at the valence-band top, the formation energy came out at 2.13 eV at a charge of 0. A localised carrier's energy is from an orbital of the distorted cell without it, and moves with its band edge from r²SCAN to HSE06. Counted from the valence-band top, the runs put the level (0/−1) at 0.04 eV.", "N₂ is taken as no richer than at 1000 K and 1 bar, and all else is at 0 K.", "The chemical potentials rest on energies at 0 K in r²SCAN+rVV10, by our DFT code, of the elements, the host and any competing phases, each relaxed within its symmetry and searched for lower magnetic states in small cells. Those phases were picked from lists of known and predicted crystals by earlier calculations and learned potentials' estimates, so one may have been missed. Unmeasured cells that seem to be only the host with a little of the guest weren't counted."], "on HSE06": ["Our DFT code then relaxed the perfect cell and three of the defect's structures in HSE06, on the same lattice but without dispersion forces. The perfect cell's atoms moved by up to 0.01 Å, which gained 0.01 eV, and the defect's structures were given the same moves beforehand. The valence-band top and the gap of 1.86 eV are HSE06's by our DFT code for the crystal's own cell, whose atoms were relaxed likewise, but on a k-mesh and with its symmetry kept. That widened the gap by 0.01 eV.", "At each structure's end our DFT code searched for a lower electronic state, with the net spin free. The atoms were held in that search, so it can miss a state that is lower only once they have moved. For the states that count it found none more than 0.03 eV lower.", "With r²SCAN+rVV10, VASP also ran the states that are stable or nearly so in a larger supercell, of 108 atoms whose images lie 13.9 Å apart, but at a charge of 0, a carrier that was held in the first cell didn't stay localised there by our test, which can be too strict. So they all keep the first cell's energies, of which that state's is less sure than usual.", "As the Fermi level rises through the gap, the defect's charge goes from 0 to −1. (0/−1) is shallow: no deeper state of its hole was found, and a hydrogen-like model with a calculated band mass of 0.8 free-electron masses binds it by roughly 0.03 eV. No positive state was found to be stable in the gap (but no starting structure put a second hole into the first one's distortion).", "Counting from the valence-band top, the study from r²SCAN+rVV10's energies, in HSE06's gap of 1.85 eV on r²SCAN's structure, has (0/−1) at 0.04 eV. That study's energy at a charge of 0 isn't plain r²SCAN's, whose self-interaction tends to spread a carrier. The trapped hole's energy is taken from its orbital, as calculated in the same structure without that carrier. Not all of that study's levels are settled.", "At a charge of −1, it has 3 Hf at 2.04 Å, where S had 3 Hf at 2.55 Å, and lies 0.7 Å off the site.", "At a charge of +1 it can rearrange, but the best such structure that was found misses being stable by 0.14 eV where it comes nearest: it has 1 S at 1.85 Å and 3 Hf at 2.09 to 2.45 Å, where S had 3 Hf at 2.55 Å, and lies 1.4 Å off the site.", "In HSE06 some of the charge is in a band at a charge of 0, so that state is left out.", "The defect's own relaxation in HSE06 gained 0.02 eV at +1 and 0.00 eV at −1.", "These further numbers aren't settled. A state at a charge of 0 isn't counted, since some of the charge is in a band. If it is counted, then by HSE06's own states, at +1, 0 and −1, (0/−1) lies 0.00 eV inside the valence band. The energy of so spread a hole depends on the cell. At its one k-point, the perfect crystal's highest filled level lies 0.20 eV below the valence-band top, and the hole gains up to 0.11 eV by exchange with itself.", "A shallow level's depth isn't the hybrid's own, since the model takes the mass and permittivity that the study in r²SCAN used."], "on DD-RSH-CAM": ["Our DFT code then relaxed the perfect cell and three of the defect's structures in DD-RSH-CAM, on the same lattice but without dispersion forces. The perfect cell's atoms moved by up to 0.01 Å, which gained 0.02 eV, and the defect's structures were given the same moves beforehand. The valence-band top and the gap of 2.07 eV are DD-RSH-CAM's by our DFT code for the crystal's own cell, whose atoms were relaxed likewise, but on a k-mesh and with its symmetry kept. That hardly changed the gap. DD-RSH-CAM's share of exact exchange falls from 100% at short range to 13% at long range, which is the inverse of the crystal's electronic permittivity, and is half way between at 0.4 Å. Where a band edge is made of d levels whose shell isn't full, DD-RSH-CAM's gap can be far too wide: by 1 to 3 eV in the monoxides from MnO to NiO (Liu et al., 2020, J. Phys.: Condens. Matter 32, 015502). In our tests it is 0.7 eV too wide in TiO₂, whose shell is empty, and in LiCoO₂, whose cobalt has no moment, it is 6.5 eV where HSE06 gives 4.2.", "At each structure's end our DFT code searched for a lower electronic state, with the net spin free. The atoms were held in that search, so it can miss a state that is lower only once they have moved. For the states that count it found none more than 0.03 eV lower.", "With r²SCAN+rVV10, VASP also ran the states that are stable or nearly so in a larger supercell, of 108 atoms whose images lie 13.9 Å apart, but at a charge of 0, a carrier that was held in the first cell didn't stay localised there by our test, which can be too strict. So they all keep the first cell's energies, of which that state's is less sure than usual.", "As the Fermi level rises through the gap, the defect's charge goes from +1 to −1. (+1/−1) lies 0.09 eV above the valence-band top and 1.98 eV below the conduction-band bottom. It takes more than one electron at once, but there the charge 0 lies 0.06 eV higher by a hydrogen-like estimate, so near that a negative U isn't shown.", "Counting from the valence-band top, the study from r²SCAN+rVV10's energies, in HSE06's gap of 1.9 eV, has (0/−1) at 0.04 eV. That puts (0/−1) 1.82 eV below HSE06's conduction-band bottom. That study's energy at a charge of 0 isn't plain r²SCAN's, whose self-interaction tends to spread a carrier. The trapped hole's energy is taken from its orbital, as calculated in the same structure without that carrier. Not all of that study's levels are settled.", "At a charge of −1, it has 3 Hf at 2.04 Å, where S had 3 Hf at 2.55 Å, and lies 0.7 Å off the site. At a charge of +1, it has 1 S at 1.85 Å and 3 Hf at 2.09 to 2.45 Å, where S had 3 Hf at 2.55 Å, and lies 1.4 Å off the site.", "In DD-RSH-CAM some of the charge is in a band at a charge of 0, so that state is left out.", "The defect's own relaxation in DD-RSH-CAM gained 0.02 eV at +1 and 0.00 eV at −1.", "These further numbers aren't settled. A state at a charge of 0 isn't counted, since some of the charge is in a band. If it is counted, then by DD-RSH-CAM's own states, at +1, 0 and −1, (+1/0) lies 0.05 eV above the valence-band top, and (0/−1) lies 0.13 eV above the valence-band top. The energy of so spread a hole depends on the cell. At its one k-point, the perfect crystal's highest filled level lies 0.21 eV below the valence-band top, and the hole gains up to 0.23 eV by exchange with itself.", "No starting structure put a second hole into the first one's distortion, so a state with two may lie lower than any here, which would deepen its level or add one.", "A charge of 0 came out stable in r²SCAN, and here its energy is only an estimate, so the level that skips it may be false.", "The level (+1/−1) lies so near the valence-band top that the charge +1 may not be stable."]}, "run_times": ["HSE06 single point, with a search for lower states, in our DFT code (54 atoms): 591 s on 8 vCPUs (Intel Xeon).", "HSE06 relaxation, with a search for lower states, in our DFT code, 4 runs (54 atoms): 321 to 3,228 s each on 8 vCPUs (AMD EPYC, Intel Xeon).", "HSE06 band edges of the host in our DFT code, 2 runs (3 atoms): 17 to 20 s each on 16 vCPUs (Intel Xeon).", "HSE06 relaxation of the host's own cell in our DFT code (3 atoms): 13 s on 8 vCPUs (Intel Xeon).", "DD-RSH-CAM single point, with a search for lower states, in our DFT code (54 atoms): 1,558 s on 8 vCPUs (Intel Xeon).", "DD-RSH-CAM relaxation, with a search for lower states, in our DFT code, 4 runs (54 atoms): 836 to 3,244 s each on 8 vCPUs (AMD EPYC, Intel Xeon).", "DD-RSH-CAM band edges of the host in our DFT code, 2 runs (3 atoms): 28 to 35 s each on 16 vCPUs (Intel Xeon).", "DD-RSH-CAM relaxation of the host's own cell in our DFT code (3 atoms): 11 s on 8 vCPUs (AMD EPYC).", "HSE06 single point of a reference in our DFT code, 2 runs (2 to 32 atoms): 8 to 83 s each on 8 vCPUs (AMD EPYC).", "r²SCAN+rVV10 single point, with a search for lower states, in our DFT code, 3 runs (54 atoms): 55 to 56 s each on 8 vCPUs (AMD EPYC).", "r²SCAN+rVV10 single point of a reference in our DFT code, 2 runs (2 to 32 atoms): 3 to 7 s each on 8 vCPUs (AMD EPYC)."]}